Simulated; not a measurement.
{"film": "amorphous In–Ga–Zn oxide (In:Ga:Zn = 5:1:3)", "defect": "one F in place of an O", "series": "F atoms in place of O in amorphous In–Ga–Zn oxide (In:Ga:Zn = 5:1:3), from site to site", "method": "Plane-wave PAW DFT in our DFT code, at the one k-point (¼, ¼, ¼) and at the film's own fixed lattice. r²SCAN found the structures, with the middle of a smooth cutoff at 330 eV in the searches and then at 540 eV. HSE06, DD-PBE0 and HISS are single points at those structures, at 510 eV. DD-PBE0 has 1/ε∞ = 0.255 of exact exchange, by the film's calculated ε∞, and HISS is a double range-separated hybrid. An even number of electrons was relaxed without spin, and then tested for a lower magnetic state in r²SCAN, but not in the hybrids. \"HSE06, relaxed\" is no single point, but has each structure converged again in HSE06. At each charge DFT relaxed starting structures about the site. Where a first round of those gave a form of the wanted sort, with an even number of electrons, a learned potential proposed more. The lowest form of that sort was taken, which needn't be the lowest in the cell. Where hops were searched, it then settled, step by step, into any lower minimum that it reaches with its charge kept, either over less than 0.2 eV or, if that minimum is no hop away, by a way no higher than its lowest hop. The film wasn't annealed about it. At +1 it's the ion F⁻ at the chosen O's site, or within 2.5 Å of it. At −1, r²SCAN searched for a form that traps two further electrons on metals, of which one lies within 4.2 Å of that site or of the ion. Where there is none, or the level (+1/−1) lies over the conduction edge, it's a shallow donor as far as this search shows, and any such trap is at most metastable. Its starts had the ion at or beside its site, so that form and level are for an ion that has had no time to diffuse away. Parting into a neutral vacancy and a distant ion is often lower, and is estimated apart, where both were calculated. That adds the vacancy's formation energy to that of the added ion that is its cell's lowest in r²SCAN, with no interaction or barrier. Charge 0 wasn't searched, since all three traps of one electron that we tested gave it to the band in a larger cell. A formation energy has the Fermi level at the same method's conduction edge, counts F from ½F₂ and O from ½O₂ at rest, and has Kumagai and Oba's correction for a charge's images. A level (q/q′) is the Fermi level at which those charges' lowest forms tie. Unless they say otherwise, levels are counted from the same method's conduction edge in the perfect cell, with its atoms at rest, so a positive one is in the band. The valence edge is that cell's highest filled level, and a level under it means that the holes would rather be in the band. Two charges' forms may lie at different places, and what is calculated from both then includes the energy of that move. The edges are from a 2×2×2 mesh through Γ. Electrons that spread over more than a quarter of the atoms are the band's, and give no value. Atoms' charges and spins, lengths and harmonic wavenumbers are r²SCAN's, the last with all but the defect's own atoms held. A free energy adds the ideal gases, those atoms' modes and an O₂'s spin states, less the chosen O's three modes for each O of the film that those atoms include or replace, and no other change in the film's vibrations or edges. To see whether the glass itself had relaxed, each of r²SCAN's forms was undone and relaxed, which can miss a gain. A form one hop away wasn't, and may include one. It's the end of a hop that was recorded, and others may end lower. In, Ga and Zn count as bonded to O, F or N within 2.65, 2.35 and 2.5 Å, and to Cl within 0.35 more. Two anions are bonded within 2.1 Å, or 2.3 with Cl. A metal's count of O leaves out an added O₂. Its bond to O is broken or made if it passes that length by 0.15 Å on both sides. Coordinates are in Å from the middle of the defect's anions, or from the O that has most of a lone hole, as are a form's distances to the chosen site and to other forms. The film's change leaves out any atom that is added or taken out, with its bonds.", "film's_making": "The film is modelled by 6 cubic, periodic and stoichiometric cells of 168 atoms, with no surface and no hydrogen of their own. A learned potential cooled each from a melt, at 10 K/ps from 1,900 to 700 K, at no pressure. 2 more of this film's cells were dropped for beginning to crystallise. r²SCAN relaxed the cells to zero pressure, though a cube keeps a shear stress of about 1 GPa, and aged them: it put a vacancy (neutral, and +2) or a proton at each O, or a hydride beside each metal atom, relaxed, undid that and relaxed again, and kept any form that was over 0.04 eV lower with no O–O or metal–metal bond. A wider search can still find lower ones. A sputtered or ALD film isn't made so, and its structure may differ.", "known_errors": "At 30 sites of ten such defects in three compositions, r²SCAN's search was repeated with up to twice the starts and other random shakes. Of their 55 forms, 51 kept their energy within 0.05 eV. The other four differed by 0.3 to 0.5 eV (20 to 35% of r²SCAN's mean gap), two each way, so a search can miss a lower form. The two that fell were among the five traps beside F or Cl, so the level (+1/−1) may well be too high, there by 0.15 eV. In cells four times as large, relaxed again in r²SCAN at the lower cutoff and with no new search, 55 formation energies moved by 0.13 eV, and 39 levels by 0.12 (root mean squares; both about 9% of that gap). Those of charged added O, of two holes and of two trapped electrons moved by up to 0.5. At the same structures, 16 r²SCAN levels differed in VASP by 0.04 eV, and 47 formation energies by 0.08 (root mean squares; 3 and 6% of that gap). From each method's conduction edge, 27 two-electron levels of added O, and of N, F or Cl in an O's place, lay on average 0.60 eV higher in r²SCAN than in the RPA with G₀W₀'s edge, and 0.42 higher in HSE06 (20 and 14% of G₀W₀'s gap). DD-PBE0's and HISS's differed from the RPA's by 2 and 4% of it (root mean squares).", "lab_check": "No energy or level of this defect in an amorphous film was compared with a measurement, so those and their trends with composition are unchecked. In crystals, the enthalpies of making ZnF₂ and GaF₃ from their metals' oxides and F₂, with O₂ given off, were compared with measured ones, at 298 K and with r²SCAN's harmonic modes. HSE06's were 2.5% off (0.05 eV for each F; a root mean square), within our bar of 0.2 eV, r²SCAN's and DD-PBE0's 3%, and HISS's 6%. In crystalline In₂O₃ and ZnO, r²SCAN's search found no form that traps further electrons. That agrees with measured films of In₂O₃ and (Mg,Zn)O, in which F is a shallow donor, though most of their F gives no carrier. HSE06's gap of amorphous InGaZnO₄ is 21% under measured ones, and DD-PBE0's and HISS's are 8 to 9% over.", "cell": {"atoms": "In40 Ga8 Zn24 O96", "side_Å": 12.89, "film's_density_g/cm³": 6.31}, "site": "cell 1, site 163 (In2Zn), an O that was chosen at random, apart from its cell's others", "that_O_in_the_perfect_film": {"its_metals_(and_how_many_O_each_has)": "Zn at 1.99 Å (5 O), In at 2.05 Å (5 O), In at 2.09 Å (6 O)", "Bader_charge_e": -1.27, "electron's_potential_energy_over_the_mean_at_O_eV": 0.61, "atoms_within_3.5_Å_of_it_xyz": "O 0.00 0.00 0.00; Zn 0.83 1.71 0.61; In 1.13 -1.69 -0.22; In -1.11 0.92 -1.52; O -1.21 1.10 2.32; O -0.37 2.77 -0.66; O 1.60 -1.60 1.78; O 2.65 1.29 -0.28; In 0.42 -0.18 3.04; O 1.71 -1.28 -2.23; O -2.06 -0.97 -2.09; Zn -1.55 -2.59 1.14; O -0.61 -3.15 -0.44; O -3.01 1.28 -0.38; O 1.92 1.27 2.37; O 0.40 1.31 -3.04; O -1.14 -1.63 2.85"}, "cell's_gap_eV": {"r²SCAN": 1.08, "HSE06": 2.11, "DD-PBE0": 2.85, "HISS": 3.04, "HSE06, relaxed": 2.16}, "calculated_static_permittivity_in_the_correction": 14.3, "charges": [{"charge": "+1", "starting_structures": "25", "it_is": "a fluoride ion", "its_anions": [{"atom": "F", "its_metals_(and_how_many_O_each_has)": "In at 2.19 Å (5 O), In at 2.22 Å (5 O), Zn at 2.23 Å (5 O)", "Bader_charge_e": -0.79}], "from_the_chosen_site_Å": 0.14, "film's_change": {"furthest_move": "Zn by 0.54 Å", "move_over_0.5_Å": "1 Zn", "bonds_broken": "1 Zn–O", "bonds_made": "1 In–O and 1 Zn–O"}, "atoms_within_3.5_Å_xyz": "F 0.00 0.00 0.00; In 1.37 -1.71 -0.08; In -1.22 1.10 -1.48; Zn 0.74 1.91 0.88; O 1.48 -1.45 1.92; O 2.51 1.38 -0.08; O -1.15 1.22 2.34; O -0.41 2.80 -0.49; O 1.65 -1.19 -2.10; O -2.10 -0.80 -2.00; O -0.58 -3.02 -0.34; Zn -1.56 -2.50 1.24; O 0.32 1.41 -2.94; In 0.35 -0.08 3.26; O -3.01 1.35 -0.24; O 1.84 1.38 2.57", "its_own_atoms'_wavenumbers_cm⁻¹": [361, 242, 199], "formation_energy_eV": {"r²SCAN": -1.89, "HSE06": -1.66, "DD-PBE0": -1.34, "HISS": -1.27, "HSE06, relaxed": -1.6}, "of_which_the_images'_correction_in_r²SCAN_eV": 0.1, "to_add_for_a_free_energy_eV": {"against": "1 bar of F₂ and 0.2 bar of O₂", "100 °C": -0.07, "250 °C": -0.1, "400 °C": -0.13}}, {"charge": "−1", "starting_structures": "34, of which 34 shared their charge with a band, or had no bond to hold it", "no_form": "r²SCAN found none here, and the hybrids weren't tried."}], "levels_from_the_conduction_edge_eV": "None was found: in r²SCAN no form kept further electrons at the defect, so there it's probably a shallow donor.", "formation_energy_of_this_site's_bare_vacancy,_before_any_settling_elsewhere,_by_charge_eV": {"+2": {"r²SCAN": 2.54, "HSE06": 2.79, "DD-PBE0": 3.46, "HISS": 4.04, "HSE06, relaxed": 2.85}, "0": {"r²SCAN": 2.99, "HSE06": 2.75, "DD-PBE0": 2.78, "HISS": 3.2, "HSE06, relaxed": 2.77}}, "energy_of_filling_it_from_½F₂,_with_electrons_at_the_conduction_edge_eV": {"from charge 0 to +1": {"r²SCAN": -4.88, "HSE06": -4.41, "DD-PBE0": -4.12, "HISS": -4.47, "HSE06, relaxed": -4.37}, "from charge +2 to +1": {"r²SCAN": -4.43, "HSE06": -4.45, "DD-PBE0": -4.8, "HISS": -5.31, "HSE06, relaxed": -4.45}}, "if_it_parts_into_that_vacancy_and_a_distant_ion": {"added_ions_compared_in_this_cell": 2, "formation_energy_of_the_lowest_at_−1_eV": {"r²SCAN": -3.57, "HSE06": -3.43, "DD-PBE0": -3.77, "HISS": -4.06, "HSE06, relaxed": -3.45}, "its_sum_with_the_neutral_vacancy's_eV": {"r²SCAN": -0.58, "HSE06": -0.67, "DD-PBE0": -0.99, "HISS": -0.85, "HSE06, relaxed": -0.68}, "level_(+1/−1)_with_that_sum,_from_the_conduction_edge_eV": {"r²SCAN": 0.65, "HSE06": 0.49, "DD-PBE0": 0.17, "HISS": 0.21, "HSE06, relaxed": 0.46}}, "note_on_the_runs": "A run of rough relaxations has up to four, with the time of all and the steps of the longest.", "run_times": ["rough r²SCAN relaxations of a search, in our DFT code, 18 runs (168 atoms): 97 to 2,485 s each on 4 vCPUs (AMD EPYC, Intel Xeon).", "relaxations with a learned potential, and not DFT (168 atoms): 6 s on one shared H100.", "r²SCAN relaxation and single point, in our DFT code, 2 runs (168 atoms): 208 to 524 s each on 8 vCPUs (AMD EPYC, Intel Xeon).", "single points in HSE06, DD-PBE0, HISS, with the search for lower states, in our DFT code (168 atoms): 47 s on one H100.", "HSE06 relaxation and single point, in our DFT code (168 atoms): 24 s on one H100.", "r²SCAN force constants by finite differences, in our DFT code, 2 runs (168 atoms): 250 to 265 s each on 8 vCPUs (AMD EPYC).", "the molecule F₂ in each method, with its modes, in our DFT code (2 atoms): 210 s on 8 vCPUs (AMD EPYC 9755).", "the molecule O₂ in each method, in our DFT code (2 atoms): 43 s on one H200.", "rough r²SCAN relaxations of a search, in our DFT code (168 atoms): 58 s on 8 vCPUs (AMD EPYC).", "r²SCAN relaxation and single point, in our DFT code (168 atoms): 18 s on one H200.", "single points in HSE06, DD-PBE0, HISS, with the search for lower states, in our DFT code (168 atoms): 40 s on one H200.", "HSE06 relaxation and single point, in our DFT code (168 atoms): 23 s on one H200.", "single points in r²SCAN, HSE06, DD-PBE0, HISS, with the search for lower states, in our DFT code (168 atoms): 125 s on one H100.", "single points in HSE06, with the search for lower states, in our DFT code (168 atoms): 44 s on one H200."]}